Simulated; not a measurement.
{"formula": "SnSbAsSe", "space_group": "R3m", "property": "infrared spectrum", "method": {"name": "r²SCAN+rVV10, from the harmonic vibrations at Γ and the Born charges, with the response to a field in r²SCAN", "program": "dft", "known_error": "In our tests of r²SCAN on 200 measured infrared and Raman lines of 41 crystals, half of the frequencies were within 1.6% and nine in ten within 7%, soft ones worst, but no intensity was compared with a measurement."}, "notes": ["By symmetry, the optical modes are 3A1 + 3E, seen in both Raman and infrared spectra.", "Only a few kinds of bond are examined in naming a mode's motion, so it may also stretch others.", "The lines are at their harmonic, transverse frequencies, and a negative one is imaginary. Stability away from Γ wasn't calculated. Intensities are areas, averaged over directions and for a mole of the formula as it's written. A relative one has the largest as 100. Brackets give the direction of the field that is absorbed. Only the main shares of the kinetic energy are given.", "The values leave out spin–orbit coupling.", "The remaining notes are on the crystal's structure and ground state.", "Without spin–orbit coupling, a narrow gap in r²SCAN+rVV10 of a compound of Sb, Te, Hg or Tl can be too wide as well as too narrow."], "caution": "Some of these results are doubtful; see the notes after them.", "values": {"infrared_active_lines": 6, "strongest_line_cm-1": 155, "its_intensity_km_per_mol": 239, "total_intensity_km_per_mol": 303, "highest_polar_longitudinal_frequency_cm-1": 255, "lines": [{"frequency_cm-1": -17, "symmetry": "E (⊥ c)", "relative_intensity": 0, "raman_active": true, "kinetic_energy": "Sb 31%, Sn 30%, Se 20%"}, {"frequency_cm-1": 36, "symmetry": "A1 (∥ c)", "relative_intensity": 0, "raman_active": true, "kinetic_energy": "Sb 31%, Sn 30%, Se 20%"}, {"frequency_cm-1": 155, "symmetry": "E (⊥ c)", "relative_intensity": 100, "raman_active": true, "kinetic_energy": "Se 60%, Sn 40%", "motion": "stretches Sn–Se"}, {"frequency_cm-1": 203, "symmetry": "E (⊥ c)", "relative_intensity": 22, "raman_active": true, "kinetic_energy": "As 62%, Sb 38%", "motion": "stretches Sb–As"}, {"frequency_cm-1": 232, "symmetry": "A1 (∥ c)", "relative_intensity": 4, "raman_active": true, "kinetic_energy": "Se 60%, Sn 40%", "motion": "stretches Sn–Se"}, {"frequency_cm-1": 255, "symmetry": "A1 (∥ c)", "relative_intensity": 0, "raman_active": true, "kinetic_energy": "As 62%, Sb 38%", "motion": "stretches Sb–As"}]}, "structure": {"cell": {"a": 3.832, "c": 33.414}, "sites": [["Sn", "3a", 0, 0, 0], ["Sb", "3a", 0, 0, 0.4992], ["As", "3a", 0, 0, 0.1212], ["Se", "3a", 0, 0, 0.6198]], "relaxed_in": "r²SCAN+rVV10", "starting_structure": "a calculated one from the Alexandria database"}, "ground_state": {"method": "r²SCAN+rVV10", "program": "dft", "energy_above_hull_meV_per_atom": 124, "magnetic_order": "none"}, "notes_on_the_results": {"notes": ["The Born charges, as means over directions and each element's atoms, are 1.84 for Sn, 0.81 for Sb, −0.81 for As and −1.84 for Se. A line's dipole needn't follow from the mean Born charges, since their principal values run from 0.69 to 2.41 for Sn, from 0.18 to 1.12 for Sb, from −1.13 to −0.15 for As and from −2.41 to −0.72 for Se.", "The lowest vibration at Γ, at 17i cm⁻¹, is too near zero to tell whether the crystal would distort."]}, "run_times": {"this_property": ["r²SCAN+rVV10 finite-difference Γ-point phonons with their ground state (4 atoms, 98 k-points): 97 s on 16 vCPUs (Intel Xeon).", "r²SCAN DFPT permittivity and Born charges with their ground state (4 atoms, 98 k-points, 768-point k-mesh for the field's response in a reduced basis, 3,360-point k-mesh for the sum of the electric susceptibility): 14 min on 4 vCPUs (Intel Xeon).", "Together these used 83 vCPU-minutes."]}}